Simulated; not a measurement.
{"formula": "GdRuAsO", "space_group": "P4/nmm", "property": "band gap", "method": {"name": "HSE06, without phonons or spin–orbit coupling", "program": "dft", "known_error": "In our tests HSE06 left no gap in two magnets that are measured to have one of about 1 eV or more."}, "notes": ["The calculation keeps the crystal's symmetry, so it could miss a gap that needs orbitals or charges to order, or atoms to pair.", "The remaining notes are on the crystal's structure and ground state.", "r²SCAN can choose the wrong magnetic order in a metal."], "values": {"band_gap_eV": 0.0}, "structure": {"origin_choice": 2, "cell": {"a": 4.042, "c": 8.17}, "sites": [["Gd", "2c", 0.25, 0.25, 0.3672], ["Ru", "2a", 0.75, 0.25, 0], ["As", "2c", 0.25, 0.25, 0.8385], ["O", "2b", 0.75, 0.25, 0.5]], "relaxed_in": "r²SCAN", "starting_structure": "a calculated one, made by putting other elements into a structure from the Materials Project or the Crystallography Open Database and relaxing it with the learned potential PET-OMat"}, "ground_state": {"method": "r²SCAN", "program": "dft", "energy_above_hull_meV_per_atom": 0, "band_gap_eV": 0.0, "magnetic_order": "antiferromagnetic"}, "run_times": {"this_property": ["HSE06 single point with band energies, 2 runs (8 atoms, 128 k-points, bands at 1 k-point, spin-polarised): 41 to 53 s each on 16 vCPUs (AMD EPYC).", "PBEsol+U single point, 2 runs (8 atoms, 16 k-points, spin-polarised): 8 to 17 s each on 4 vCPUs.", "PBEsol+U search for the lowest filling of the orbitals (8 atoms, 16 k-points, spin-polarised, light settings): 14 s on 4 vCPUs (AMD EPYC 7R43).", "Together these used 28 vCPU-minutes."]}}